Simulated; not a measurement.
{"material": "amorphous SiO₂/largely crystalline HfO₂ with an oxide layer of 50% Cs and 50% Gd", "family": "dipole layers between amorphous silica and largely crystalline hafnia", "design": {"dopant": "Gd", "codopant": "Cs", "share": 50}, "added_cations_1e14_per_cm2": {"Cs": 3.63, "Gd": 3.63}, "method": "Learned potentials made this structure. NEP89 quenched the two films, and PET-MAD relaxed them, and then, with every mass set to 25 u, melted the middle of the stack at 5000 K, held it at 3200 K for 4.5 ps, cooled it to 1400 K in 9 ps and then to 100 K, and relaxed it. r²SCAN in VASP at 420 eV (PAW, Γ point, dipole correction) then relaxed it for up to 12 steps, towards 0.12 eV/Å. Atoms tagged 0 stayed where the potentials put them, and those tagged 2 moved as one body. A threshold shift is the vacuum step of a blank, which is the same stack with a layer of HfO₂, less this stack's. The learned potential is poor for open 4f shells, so it melted Y in place of Gd, and only the DFT relaxation tells the two apart. There Gd is trivalent, with its 4f electrons held in the core, so their levels are left out of the gap. Our DFT code has no PAW file of Eu, Gd or Yb with 4f in the core, so VASP calculated these cells. The undoped ones are our DFT code's.", "check_against_measurements": "This method missed its check: for six elements, differences between mean shifts were 0.32 V off, where 0.25 was allowed and predicting no change gives 0.44. That supports a large change's direction, and not its size. The other quantities are unchecked. No measured shift was compared for Cs. Measured with Gd alone, in other stacks: about −0.35 V from a cap of unknown dose, though +0.11 V without the gate's silicon overlayer (Caraveo-Frescas et al., Applied Physics Letters, 2012).", "limits": "There is no silicon channel, gate metal or fixed charge, and the layer was put at the interface by hand. The potentials have no explicit long-range electrostatics. PET-MAD's energies favour large dipoles more than r²SCAN's do, so it probably exaggerates differences between layers. The slab's free faces can set its gap. The melt's height is fixed by an assumed volume for each oxide, which the added thickness mostly repeats.", "note": "This is one small glass. Its step scatters from glass to glass by 0.6 to 1.2 V, depending on the layer, so only the mean of many is a prediction. A state's shares are of its weight inside VASP's PAW spheres, and another division would give other shares.", "zero_of_the_shifts": "The blank only adds HfO₂ to HfO₂, which should shift nothing, yet its vacuum step lies 0.26 ± 0.05 V from that of the stack with no layer, for an unknown cause. So the zero of these shifts is unsure by about that much, and those from the blank were mostly more negative than the measured ones.", "threshold_shift_of_all_cells_V": {"mean": -1.103, "standard_error": 0.09, "cells": 126, "mean_from_the_stack_with_no_layer": -0.842}, "r2SCAN": {"vacuum_step_hafnia_less_silica_eV": -0.535, "slab_gap_eV": 3.923, "highest_filled_state_shares": {"Si": 0.0, "O": 0.87, "Hf": 0.02, "Gd": 0.09, "Cs": 0.02}, "lowest_empty_state_shares": {"Si": 0.37, "O": 0.51, "Hf": 0.02, "Gd": 0.05, "Cs": 0.05}, "threshold_shift_V": -0.973, "largest_force_left_eV_per_angstrom": 0.197, "dopants": {"Cs": {"effective_coordination_number": 5.41, "oxygen_bond_angstrom": 3.065, "share_of_its_oxygens_on_Si": 0.42, "share_of_its_oxygens_on_Hf": 0.47}, "Gd": {"effective_coordination_number": 4.86, "oxygen_bond_angstrom": 2.26, "share_of_its_oxygens_on_Si": 0.27, "share_of_its_oxygens_on_Hf": 0.6}}, "Si_O_Si_bridges": 46, "oxygens_on_one_Si": 4, "O_O_bonds": 0}, "structure_from_the_learned_potentials": {"cell_angstrom": [10.5, 10.5, 30.0], "elements": "Si O O O O O O Si O Si O O Si O Si Si O O O O O O O Si O Si Si Si O Si O O Si O Si O O O Si Si O O O O O O Si Si O O O O O O Si Si O O O O O Si Si O O O O Si O Si O Si O Hf Hf O Hf Hf Hf O O Hf Hf O O Hf Hf O Hf O O O O O O O Hf O Hf Hf O O O Hf O O O O O O Hf O O Hf O O O Hf O O O Hf O O O Hf O Hf O O O O O O O Hf Hf O Hf Hf O O O O Gd Gd O Gd O Cs Cs O O O O O O Cs Gd Cs", "tags": "0001010101010001011001101010100111000001011010011110001100101100101111101222212122212212112121222111122122112211111112222221122111212121122121111111111111111111", "positions_angstrom": [[4.192, 7.309, 6.302], [10.113, 2.678, 6.978], [5.676, 0.878, 5.18], [4.114, 4.317, 12.172], [7.445, 2.252, 6.685], [4.42, 6.83, 12.273], [2.158, 2.069, 6.456], [5.494, 8.092, 12.003], [2.629, 6.923, 6.074], [1.621, 1.114, 12.274], [1.363, 6.406, 8.402], [2.311, 5.813, 10.87], [7.486, 5.762, 8.636], [6.693, 7.176, 8.523], [5.198, 10.013, 5.999], [8.548, 0.283, 9.809], [8.448, 8.192, 6.435], [7.663, 5.263, 10.133], [9.669, 8.361, 12.478], [10.499, 6.681, 6.034], [5.989, 3.708, 5.312], [3.81, 2.706, 10.315], [10.288, 5.266, 10.443], [3.377, 1.341, 7.252], [1.421, 9.965, 12.046], [1.363, 6.176, 6.774], [9.594, 1.13, 14.229], [5.959, 2.256, 6.062], [5.258, 9.013, 13.282], [1.162, 3.162, 7.138], [6.44, 9.789, 7.02], [8.01, 7.583, 14.416], [1.005, 6.308, 10.004], [9.861, 10.275, 10.616], [8.837, 1.728, 7.282], [5.156, 6.067, 5.942], [8.263, 9.516, 8.838], [6.666, 4.734, 7.682], [5.213, 7.354, 9.14], [8.848, 4.89, 11.173], [4.788, 8.552, 5.396], [5.868, 2.363, 12.195], [4.732, 5.922, 9.86], [4.737, 2.256, 7.162], [7.444, 0.799, 10.875], [1.644, 3.34, 8.693], [6.424, 5.077, 6.088], [7.504, 2.014, 11.957], [8.288, 1.384, 13.225], [3.178, 1.691, 12.651], [8.783, 5.824, 12.497], [8.926, 6.031, 7.953], [8.643, 1.626, 8.89], [3.774, 10.405, 6.668], [4.283, 2.711, 11.867], [8.37, 7.38, 12.871], [4.245, 7.67, 7.899], [7.83, 5.786, 5.587], [5.172, 8.429, 10.388], [1.404, 4.589, 6.451], [0.706, 7.859, 10.479], [0.142, 9.087, 11.387], [8.938, 6.659, 6.442], [8.978, 0.225, 6.67], [0.534, 1.468, 13.417], [2.813, 1.052, 8.749], [8.415, 3.342, 11.559], [2.372, 2.28, 9.684], [1.342, 1.874, 10.863], [3.894, 5.681, 11.25], [7.08, 7.677, 11.924], [8.029, 9.513, 7.228], [9.373, 2.182, 15.422], [9.591, 1.547, 24.394], [4.344, 9.38, 23.293], [0.845, 7.941, 24.817], [6.092, 1.545, 24.394], [1.14, 3.17, 19.535], [9.591, 6.796, 24.393], [9.43, 9.836, 18.914], [2.593, 8.263, 23.0], [7.841, 9.383, 23.296], [2.593, 6.793, 24.39], [0.846, 6.863, 20.632], [0.839, 5.5, 24.759], [0.842, 4.129, 23.291], [9.62, 5.743, 20.593], [7.837, 5.503, 24.766], [2.471, 0.291, 20.665], [0.824, 9.517, 21.096], [7.844, 2.695, 24.82], [7.837, 9.485, 21.102], [6.093, 3.015, 23.004], [2.677, 7.128, 18.868], [7.844, 7.944, 24.82], [4.342, 7.941, 24.819], [7.841, 4.133, 23.294], [0.954, 2.852, 17.625], [7.807, 8.261, 19.173], [6.199, 0.305, 20.69], [6.114, 7.114, 18.926], [2.593, 3.013, 22.999], [4.34, 2.692, 24.818], [4.425, 8.298, 18.772], [7.838, 0.254, 24.768], [9.58, 0.294, 22.809], [6.159, 4.497, 19.134], [4.375, 4.482, 21.141], [0.845, 2.691, 24.818], [2.588, 0.289, 22.808], [2.69, 5.922, 20.675], [4.376, 7.07, 20.756], [4.334, 10.01, 21.142], [4.381, 3.363, 19.116], [2.947, 2.008, 19.775], [2.63, 4.548, 19.197], [6.634, 0.334, 15.836], [0.843, 9.379, 23.292], [9.591, 8.268, 23.005], [6.088, 0.292, 22.808], [0.839, 0.25, 24.761], [4.342, 4.13, 23.291], [2.589, 5.539, 22.807], [0.597, 1.493, 20.497], [8.057, 1.503, 20.695], [6.093, 6.793, 24.393], [6.086, 5.542, 22.807], [6.054, 5.867, 20.658], [2.604, 9.661, 19.042], [9.562, 7.122, 18.817], [4.343, 0.25, 24.764], [7.836, 4.385, 21.199], [6.094, 8.266, 23.005], [6.104, 9.66, 19.086], [9.58, 5.543, 22.808], [7.612, 3.121, 19.587], [9.592, 0.199, 20.702], [9.592, 3.017, 23.005], [2.593, 1.544, 24.391], [0.966, 8.242, 18.965], [4.342, 5.499, 24.763], [0.874, 8.327, 17.022], [5.779, 2.007, 19.776], [0.844, 4.394, 21.19], [6.218, 8.87, 15.43], [8.427, 0.401, 16.87], [8.074, 2.416, 17.801], [9.692, 3.737, 16.907], [7.888, 6.858, 20.746], [2.444, 8.272, 14.226], [2.776, 0.83, 16.5], [4.28, 3.169, 17.258], [9.614, 10.206, 14.989], [7.816, 8.586, 17.105], [10.028, 5.571, 15.981], [4.532, 8.376, 16.826], [9.59, 4.168, 19.234], [6.277, 3.212, 15.298], [9.538, 7.567, 16.202], [2.638, 5.401, 16.451]]}, "structure_after_r2SCAN": {"cell_angstrom": [10.5, 10.5, 30.0], "elements": "Si O O O O O O Si O Si O O Si O Si Si O O O O O O O Si O Si Si Si O Si O O Si O Si O O O Si Si O O O O O O Si Si O O O O O O Si Si O O O O O Si Si O O O O Si O Si O Si O Hf Hf O Hf Hf Hf O O Hf Hf O O Hf Hf O Hf O O O O O O O Hf O Hf Hf O O O Hf O O O O O O Hf O O Hf O O O Hf O O O Hf O O O Hf O Hf O O O O O O O Hf Hf O Hf Hf O O O O Gd Gd O Gd O Cs Cs O O O O O O Cs Gd Cs", "tags": "0001010101010001011001101010100111000001011010011110001100101100101111101222212122212212112121222111122122112211111112222221122111212121122121111111111111111111", "positions_angstrom": [[4.192, 7.309, 6.302], [10.113, 2.678, 6.978], [5.676, 0.878, 5.18], [4.125, 4.386, 12.164], [7.445, 2.252, 6.685], [4.531, 6.925, 12.276], [2.158, 2.069, 6.456], [5.568, 8.215, 11.934], [2.629, 6.923, 6.074], [1.68, 1.185, 12.218], [1.363, 6.406, 8.402], [2.348, 5.934, 10.896], [7.486, 5.762, 8.636], [6.693, 7.176, 8.523], [5.198, 10.013, 5.999], [8.54, 0.29, 9.815], [8.448, 8.192, 6.435], [7.686, 5.315, 10.141], [9.749, 8.429, 12.456], [10.499, 6.681, 6.034], [5.989, 3.708, 5.312], [3.846, 2.771, 10.278], [10.315, 5.37, 10.498], [3.377, 1.341, 7.252], [1.478, 10.046, 11.969], [1.363, 6.176, 6.774], [9.678, 1.397, 14.165], [5.959, 2.256, 6.062], [5.366, 9.262, 13.11], [1.162, 3.162, 7.138], [6.44, 9.789, 7.02], [8.018, 7.85, 14.362], [1.037, 6.382, 10.017], [9.872, 10.323, 10.6], [8.837, 1.728, 7.282], [5.156, 6.067, 5.942], [8.263, 9.516, 8.838], [6.666, 4.734, 7.682], [5.213, 7.354, 9.14], [8.866, 4.985, 11.201], [4.788, 8.552, 5.396], [5.917, 2.474, 12.147], [4.749, 5.94, 9.873], [4.737, 2.256, 7.162], [7.44, 0.847, 10.866], [1.644, 3.34, 8.693], [6.424, 5.077, 6.088], [7.54, 2.092, 11.92], [8.387, 1.477, 13.141], [3.24, 1.739, 12.592], [8.748, 5.919, 12.53], [8.926, 6.031, 7.953], [8.643, 1.626, 8.89], [3.774, 10.405, 6.668], [4.331, 2.788, 11.83], [8.408, 7.517, 12.854], [4.245, 7.67, 7.899], [7.83, 5.786, 5.587], [5.184, 8.481, 10.328], [1.404, 4.589, 6.451], [0.737, 7.952, 10.4], [0.2, 9.154, 11.351], [8.938, 6.659, 6.442], [8.978, 0.225, 6.67], [0.635, 1.571, 13.369], [2.813, 1.052, 8.749], [8.455, 3.43, 11.556], [2.412, 2.31, 9.667], [1.369, 1.944, 10.832], [3.928, 5.777, 11.284], [7.154, 7.796, 11.841], [8.029, 9.513, 7.228], [9.532, 2.616, 15.202], [9.959, 2.518, 24.064], [4.711, 10.351, 22.963], [1.212, 8.912, 24.488], [6.46, 2.516, 24.065], [1.483, 4.118, 19.178], [9.959, 7.767, 24.063], [9.867, 10.616, 18.679], [2.961, 9.234, 22.671], [8.209, 10.354, 22.966], [2.96, 7.764, 24.06], [1.142, 7.801, 20.327], [1.207, 6.471, 24.43], [1.21, 5.1, 22.962], [9.949, 6.631, 20.266], [8.205, 6.474, 24.436], [2.809, 1.278, 20.336], [1.202, 10.489, 20.822], [8.211, 3.666, 24.49], [8.207, 10.455, 20.825], [6.46, 3.986, 22.675], [3.038, 8.126, 18.692], [8.211, 8.915, 24.491], [4.709, 8.912, 24.489], [8.208, 5.104, 22.964], [1.353, 3.763, 17.273], [8.173, 9.166, 18.97], [6.606, 1.311, 20.356], [6.395, 8.21, 18.838], [2.96, 3.984, 22.669], [4.708, 3.663, 24.489], [4.685, 9.329, 18.705], [8.205, 1.224, 24.439], [9.948, 1.264, 22.479], [6.5, 5.533, 18.846], [4.717, 5.452, 20.83], [1.212, 3.662, 24.488], [2.956, 1.26, 22.478], [2.997, 6.868, 20.382], [4.67, 8.022, 20.575], [4.718, 10.907, 20.661], [4.734, 4.366, 18.857], [3.302, 2.984, 19.454], [2.965, 5.51, 18.881], [6.652, 1.034, 15.532], [1.21, 10.35, 22.962], [9.959, 9.238, 22.675], [6.455, 1.263, 22.479], [1.207, 1.221, 24.432], [4.71, 5.101, 22.962], [2.957, 6.51, 22.477], [0.957, 2.42, 20.107], [8.467, 2.42, 20.175], [6.46, 7.764, 24.064], [6.454, 6.513, 22.477], [6.372, 6.853, 20.401], [2.847, 10.648, 18.729], [9.85, 7.956, 18.528], [4.71, 1.221, 24.434], [8.222, 5.312, 20.881], [6.461, 9.237, 22.675], [6.684, 10.798, 18.684], [9.948, 6.514, 22.478], [7.941, 4.123, 19.237], [9.974, 1.128, 20.398], [9.96, 3.988, 22.675], [2.96, 2.514, 24.062], [1.252, 9.174, 18.707], [4.71, 6.47, 24.433], [1.207, 9.054, 16.796], [6.115, 3.065, 19.613], [1.197, 5.333, 20.854], [6.419, 9.465, 15.25], [8.287, 1.199, 16.803], [8.2, 3.406, 17.423], [9.996, 4.421, 16.473], [8.25, 7.779, 20.504], [2.752, 9.179, 14.413], [3.38, 1.791, 16.267], [4.717, 4.145, 16.996], [9.61, 10.544, 15.02], [8.01, 9.327, 16.92], [10.349, 6.31, 15.625], [4.803, 9.296, 16.758], [9.941, 5.028, 18.881], [6.59, 4.189, 14.892], [9.789, 8.341, 16.017], [2.903, 6.166, 16.113]]}, "run_times": ["melt and quench of 2 cells with the learned potential PET-MAD, 64 runs (160 atoms): 2,176 to 5,678 s each on 4 vCPUs (AMD EPYC, Intel Xeon).", "r²SCAN relaxation in VASP, 126 runs (160 atoms): 1,190 to 7,216 s each on 16 vCPUs (AMD EPYC, Intel Xeon).", "HSE06 single point in VASP, 4 runs (160 atoms): 1,273 to 1,780 s each on 16 vCPUs (AMD EPYC, Intel Xeon)."]}